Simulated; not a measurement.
{"formula": "Sc2Fe3Rh", "space_group": "P6_3/mmc", "property": "orbital make-up of the electronic states", "method": {"name": "r²SCAN, with Löwdin's projections of the states", "program": "our DFT code", "known_error": "In our tests on 61 crystals, our DFT code and VASP agreed within 0.05 eV on a centre and 1 point on a share nine times in ten, but another choice of orbitals often changes a share by 10 to 60% of itself, and typically moves a centre by 0.1 eV, or by 0.3 for an early metal's d and 0.7 for a metal's p."}, "notes": ["Our DFT code projects the states on free atoms' orbitals, made orthogonal by Löwdin's method, and our own script averages over energy, so counts and shares are approximate.", "A shell's centre is the mean energy of the middle 80% of its filled states, over all its element's atoms, and its marks are the means around their 10% and 90% points. Its count includes its share of the bonds, so a formally empty shell has one too.", "Energies are from the Fermi level, and states are counted down to −12 eV, or −17 for Sc 3d. A shell may have gaps between its marks, so its centre is a mean and needn't be a level. Weight in a distant band can pull a mark far out, and the centre too.", "Densities of states are of both spins, and are converged to about 5%, except beside narrow peaks and in dips. Those at the Fermi level are averaged over about 0.1 eV, so beside a steep edge they take in its tail.", "The rest of the states lies in shells that aren't named, such as most elements' outer s, or in no orbital, as between the atoms. Most metals' empty p shells aren't projected on, so their neighbours' counts and shares take in part of that weight.", "The d shell of Sc is wide enough to take in part of the neighbours' states, so its weight in the filled states and at the Fermi level can be too high.", "The remaining notes are on the crystal's structure and ground state.", "r²SCAN puts the magnetic metals Cr, Fe and Co too low in energy beside many of their compounds, so one that has been made can seem unstable, most of all where that element is among its competing phases.", "r²SCAN can give a metal moments that are too large, or that the real one lacks, and can choose the wrong order."], "values": {"filled_shells": {"Sc 3d": {"electrons_per_atom": 1.9, "centre_eV": -1.88, "lower_mark_eV": -4.2, "upper_mark_eV": -0.5}, "Fe 3d": {"electrons_per_atom": 6.7, "centre_eV": -2.6, "lower_mark_eV": -4.3, "upper_mark_eV": -0.8}, "Rh 4d": {"electrons_per_atom": 8.4, "centre_eV": -3.07, "lower_mark_eV": -4.5, "upper_mark_eV": -1.4}}, "states_at_the_fermi_level_per_eV_per_atom": 0.53, "mean_states_per_eV_per_atom_in_ranges_from_the_fermi_level": {"−1.5 to 0 eV": 1.03, "−0.3 to 0 eV": 0.4, "0 to 0.3 eV": 0.55, "0 to 1.5 eV": 0.83}, "shares_at_the_fermi_level_percent": {"Fe 3d": 47, "Sc 3d": 23, "Rh 4d": 10, "the rest": 20}, "states_at_the_fermi_level_per_eV_per_atom_of_its_element": {"Sc 3d": 0.38, "Fe 3d": 0.5, "Rh 4d": 0.34}}, "structure": {"cell": {"a": 5.001, "c": 8.427}, "sites": [["Sc", "4f", "1/3", "2/3", 0.0626], ["Fe", "6h", 0.8291, 0.6582, 0.25], ["Rh", "2a", 0, 0, 0]], "relaxed_in": "r²SCAN", "starting_structure": "a calculated one from the Alexandria database"}, "ground_state": {"method": "r²SCAN", "program": "our DFT code", "energy_above_hull_meV_per_atom": 78, "magnetic_order": "ferrimagnetic"}, "notes_on_the_results": {"notes": ["Within 1.5 eV of the Fermi level the density of states, per eV and atom and averaged over about 0.1 eV, is highest (1.50) at −0.80 eV. Within 1.5 eV of the Fermi level it is lowest (0.38) at −0.20 eV."]}, "run_times": {"this_property": ["Our DFT code, r²SCAN single point with density of states (12 atoms, 320 k-points, 1,800-point k-mesh for the density of states, spin-polarised): 57 s on 16 vCPUs (Intel Xeon)."]}}